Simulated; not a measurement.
{"formula": "IrS2", "space_group": "Pnma", "property": "relaxed structure and ground state", "method": {"name": "r²SCAN+rVV10", "program": "dft", "spin_orbit_shift_from": {"band gap": "r²SCAN+rVV10+SOC", "formation energy": "r²SCAN+rVV10+SOC"}, "in_general": "The crystal is relaxed with density functional theory in a plane-wave PAW code, using r²SCAN+rVV10, with spin. That is r²SCAN, a meta-GGA functional, with the nonlocal rVV10 term for dispersion forces. DFT starts from a learned potential's guess (PET-MAD or PET-OMat) where that lies near the starting structure, and from the starting structure too where the guess goes far. A few collinear magnetic orders are tried wherever a moment survives, and the relaxation keeps the starting symmetry unless such an order lowers it. All this is at 0 K, for perfectly ordered crystals, without zero-point energy, spin–orbit coupling or a Hubbard U."}, "structure": {"cell": {"a": 19.864, "b": 3.57, "c": 5.633}, "sites": [["Ir", "4c", 0.0773, 0.25, 0.074], ["Ir", "4c", 0.304, 0.25, 0.0602], ["S", "4c", 0.1232, 0.25, 0.455], ["S", "4c", 0.2635, 0.25, 0.6799], ["S", "4c", 0.359, 0.25, 0.4376], ["S", "4c", 0.4917, 0.25, 0.7253]], "relaxed_in": "r²SCAN+rVV10", "starting_structure": "a measured one from the Crystallography Open Database", "before_relaxation": {"space_group": "Pnma", "cell": {"a": 19.791, "b": 3.567, "c": 5.624}, "sites": [["Ir", "4c", 0.0769, 0.25, 0.076], ["Ir", "4c", 0.3038, 0.25, 0.0599], ["S", "4c", 0.1247, 0.25, 0.4531], ["S", "4c", 0.2631, 0.25, 0.672], ["S", "4c", 0.3585, 0.25, 0.4388], ["S", "4c", 0.4908, 0.25, 0.727]]}}, "values": {"volume_Å3_per_atom": 16.65, "density_g_per_cm3": 8.52, "formation_energy_eV_per_atom": -0.531, "cohesive_energy_eV_per_atom": 5.11, "band_gap_eV": 0.63, "least_direct_gap_eV": 0.75, "formation_energy_with_spin_orbit_eV_per_atom": -0.527, "band_gap_with_spin_orbit_eV": 0.63, "magnetic_order": "none"}, "measured": ["Measured at an unlisted temperature: a = 19.791 Å, b = 3.567 Å and c = 5.624 Å (Jobic et al., Journal of Solid State Chemistry 89, 315, 1990; COD 1538595). The relaxed volume is 0.6% larger. In the measured cell, the relaxed fractional coordinates put every atom within 0.05 Å of its measured place."], "notes_on_the_results": {"notes": ["Relaxed IrS₂: space group Pnma, 24 atoms in the primitive cell, 16.65 Å³ per atom, 8.52 g/cm³", "Neighbours: Ir1 has 6 S at 2.32 to 2.41 Å [IrS₆ octahedron, angles 81 to 101°]. Ir2 has 6 S at 2.29 to 2.39 Å [IrS₆ octahedron, angles 81 to 100°]. S1 has 3 Ir (1 at 2.33 and 2 at 2.37 Å). S2 has 3 Ir (1 at 2.29 and 2 at 2.33 Å) and 1 S at 2.34 Å. S3 has 3 Ir (2 at 2.32 and 1 at 2.39 Å) and 1 S at 2.34 Å. S4 has 3 Ir (1 at 2.40 and 2 at 2.41 Å). The shortest Ir–Ir distance is 3.57 Å.", "Formation energy: −0.531 eV per atom, from fcc Ir (space group Fm-3m) and orthorhombic S₈ (space group Fddd).", "Cohesive energy: 5.11 eV per atom, from free atoms. The elements' own are Ir 7.60, S 3.08. The calculated values leave out spin–orbit coupling, which lowers the cohesive energy of this crystal by 0.26 eV per atom, to 4.85. That estimate combines the change in its formation energy with those in the elements' own cohesive energies.", "Magnetism: no moments survive from a start with parallel spins.", "Band gap (r²SCAN+rVV10): 0.63 eV, indirect, from a point near k = (0.08, 0.15, 0.19) to a point near k = (0, 0, 0.11). At their nearest, the two edges' k-points lie 0.29 Å⁻¹ apart. The least direct gap is 0.75 eV, at a point near k = (0, 0, 0.09). Here k is in the reciprocal axes of the conventional cell.", "Band gap in r²SCAN+rVV10, with spin–orbit coupling: 0.63 eV, against 0.63 eV without it. With it the least direct gap is 0.74 eV.", "In r²SCAN+rVV10 the coupling raises the formation energy by 0.004 eV per atom, to −0.527."]}, "run_times": {"this_calculation": ["r²SCAN+rVV10 single point, 2 runs (24 atoms): 32 s (30 k-points) and 97 s (24 k-points, spin-polarised) on 4 vCPUs (Intel Xeon).", "r²SCAN+rVV10 single point, 2 runs (24 atoms): 11 s (128 k-points) and 11 s (96 k-points) on 16 vCPUs (AMD EPYC).", "r²SCAN+rVV10 relaxation (24 atoms, 48 k-points, 8 steps): 53 s on 16 vCPUs (AMD EPYC).", "r²SCAN+rVV10 single point with band energies, 4 runs (24 atoms, 56 k-points): from 12 s (bands at 27 k-points) to 32 s (bands at 83 k-points) on 16 vCPUs, summing to 87 s.", "r²SCAN+rVV10+SOC single point with band energies (24 atoms, 30 k-points, bands at 14 k-points): 88 s on 16 vCPUs (AMD EPYC).", "Together these used 75 vCPU-minutes."]}}